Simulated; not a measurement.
{"formula": "NbV4In", "space_group": "F-43m", "property": "plasma frequency and Fermi velocity", "method": {"name": "r²SCAN", "program": "The DFT code and BoltzTraP2 26.3.1", "known_error": "In our tests on 28 metals, its plasma frequencies missed the measured ones by 13% in the median and were mostly too high, most of all in the magnets Fe and FeSn, at 1.7 and 2.6 times the measured."}, "notes": ["BoltzTraP2 interpolated the bands from 865 irreducible k-points. The sums over the Fermi surface are at 300 K, without spin–orbit coupling. The plasma frequency is Drude's, unscreened. All electrons are taken to have one mean free path λ, which isn't calculated. Correlations that make electrons heavier are left out.", "These are the figures of the magnetic order that is given, and can change much with that order."], "caution": "The crystal's structure or ground state is in some doubt; see the notes after the results.", "values": {"plasma_frequency_eV": 3.36, "rms_fermi_velocity_1e5_m_per_s": 2.34, "resistivity_times_mean_free_path_1e-16_ohm_m2": 12.0}, "structure": {"cell": {"a": 7.172}, "sites": [["Nb", "4a", 0, 0, 0], ["V", "16e", 0.6284, 0.6284, 0.6284], ["In", "4c", 0.25, 0.25, 0.25]], "relaxed_in": "r²SCAN", "starting_structure": "a calculated one from the Alexandria database"}, "ground_state": {"method": "r²SCAN", "program": "dft", "energy_above_hull_meV_per_atom": 126, "magnetic_order": "antiferromagnetic", "kind_of_order_is_decided_in_this_method": false}, "notes_on_the_results": {"notes": ["On their own k-mesh, these sums have 1.21 states per eV and atom at the Fermi level.", "The remaining notes are on the crystal's structure and ground state.", "The magnetic order is undecided, since the lowest states are too close to rank with confidence. DFT often gives a metal weak moments that the real one lacks, so this one's may not be real."]}, "run_times": {"this_property": ["r²SCAN single point with band energies, 5 runs (6 atoms, 1,024 k-points, spin-polarised): from 23 s (bands at 343 k-points) to 66 s (bands at 865 k-points) on 16 vCPUs, summing to 3.2 min.", "BoltzTraP2, band interpolation and Boltzmann transport, 3 runs (6 atoms, 14 bands): from 14 s (343 irreducible k-points) to 19 s (865 irreducible k-points) on 4 vCPUs (AMD EPYC), summing to 48 s.", "Together these used 54 vCPU-minutes."]}}